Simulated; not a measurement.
{"formula": "La2Ni3IrSb4", "space_group": "P-4m2", "property": "optical response and colour of a metal", "method": {"name": "r²SCAN", "program": "dft", "known_error": "In our tests on 21 metals, its reflectance near 633 nm missed the measured one by 4 percentage points in the median, but by 19 to 28 in copper, TiN and AuAl₂, and in an earlier test by 38 in VN."}, "notes": ["The spectrum is that of independent particles, without local fields or spin–orbit coupling. The free electrons' damping isn't calculated, but taken as 0.1 eV. The transitions between bands are smeared by 0.1 eV, and their lifetimes, which would smooth peaks and dips, are left out.", "A reflectance is a flat surface's at normal incidence, and the colour is that of its mirror reflection in daylight. They and ε are means over polarisations. The film is free-standing and has that mean ε, and the sunlight is AM1.5G. The sphere is far smaller than the wavelength, and a value for a range is a mean over photon energy.", "r²SCAN misplaces the f levels of La, so the transitions from or to them are unreliable.", "The lowest plasmon is taken as the first energy at which ε₁ rises through zero with an ε₂ under 2, or under 5 if that zero is sharp. The strongest peak of energy loss can lie far higher. Over 8 eV ε₁ often grazes zero, so the plasmon can be many eV wide, and another zero could have counted. Its energy hasn't been tested against measurement."], "structure": {"cell": {"a": 4.53, "c": 10.081}, "sites": [["La", "2g", 0, 0.5, 0.2422], ["Ni", "1a", 0, 0, 0], ["Ni", "2g", 0, 0.5, 0.6176], ["Ir", "1b", 0.5, 0.5, 0], ["Sb", "1c", 0.5, 0.5, 0.5], ["Sb", "1d", 0, 0, 0.5], ["Sb", "2g", 0, 0.5, 0.8673]], "relaxed_in": "r²SCAN", "starting_structure": "a calculated one from the Alexandria database"}, "values": {"unscreened_plasma_energy_of_free_electrons_eV": 3.4, "least_unscreened_plasma_energy_over_polarisations_eV": 2.89, "polarisation_of_plasmon_and_onset": "across c", "lowest_plasmon_eV": 15.04, "interband_onset_eV": null, "reflectance_percent": {"450 nm": 43, "550 nm": 48, "633 nm": 49, "650 nm": 50}, "permittivity_at_633_nm": {"ε1": 0.7, "ε2": 16}, "interband_ε2": {"0.5 eV": 56, "0.75 eV": 38, "1 eV": 29, "1.25 eV": 20, "1.5 eV": 23, "2 eV": 16, "3 eV": 11, "5 eV": 7.8}, "colour_CIELAB": {"L*": 75, "a*": 0, "b*": 5, "C*": 5}, "sunlight_absorbed_by_an_opaque_piece_percent": 46, "daylight_through_a_10_nm_film_percent": 30, "width_of_hyperbolic_range_eV": 0.0, "absorption_of_a_small_sphere_in_water_um2_per_um3": {"400 to 700 nm": 17, "700 to 1350 nm": 6.5}, "mean_interband_ε2_from_800_to_2500_nm": 31}, "ground_state": {"method": "r²SCAN", "program": "dft", "energy_above_hull_meV_per_atom": 33, "magnetic_order": "none"}, "notes_on_the_results": {"notes": ["The free electrons' plasma energy is 3.40 eV (3.6 across c and 2.9 along c). The plasmon is given for light polarised across c, where the crystal conducts best. That polarisation's ε₁ first rises through zero at 1.26 eV, but with an ε₂ of 25 that is too damped to count as a plasmon. The lowest zero that is sharp, or has little loss, is the plasmon at 15.04 eV.", "Up to 8 eV, the mean ε₂ of the transitions between bands has local peaks of 14 at 3.8 eV and 9.4 at 5.4 eV. For light polarised across c, the ε₂ of the transitions between bands is already over 1 at 0.3 eV, the lowest energy that is looked at, so no onset is given. A clear window, in which it stays under 1 just above the plasmon, is looked for only where the plasmon lies under 5 eV.", "At 633 nm, by axis, ε is −0.91 + 17i across c and 3.9 + 13i along c. Depending on the polarisation, it reflects 52% across c and 42% along c, a contrast of 10 points.", "The absorption of a small sphere of it in water has no strong, clear peak between 0.5 and 5 eV, but rises to 52 μm² per μm³ by 5 eV. The sphere's plasmon needs ε₁ near −3.5 and a small ε₂.", "From 1.35 eV to 2.40 eV, ε₁ is negative for one polarisation and positive for another, and that is the widest of several such stretches. But to count as hyperbolic it has to be larger in size than ε₂ in both, and no such range is 0.05 eV wide. Within that stretch it comes nearest at 1.67 eV, where ε is −2.6 + 20i across c and 2.0 + 15i along c."]}, "run_times": {"this_property": ["r²SCAN single point with independent-particle optics (10 atoms, 294 k-points, 147-point k-mesh for the optics, 182 bands, k·p interpolation between the k-points): 2.5 min on 4 vCPUs (AMD EPYC)."]}}